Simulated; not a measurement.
{"formula": "FeRh2Pd", "space_group": "R-3m", "property": "relaxed structure and formation energy", "method": {"name": "r²SCAN", "program": "dft", "known_error": "On magnetic metals in our tests, it missed measured formation enthalpies by 0.08 eV per atom and volumes by 2% on average. Its competing phases and elements may have used any of our builds. Put on one zero, their energies agreed within 0.13 meV per atom in nine of ten, but about one magnetic run in fifty ended in another state."}, "notes": ["A learned potential took the relaxation's first steps, and DFT finished it. No distortion of lower symmetry was looked for, except any that an order of spins or orbitals brings, so the crystal may be unstable against one.", "The hull is built from a list of measured and predicted phases of these elements, in the same method. Most of those were relaxed by a learned potential and then loosely by DFT, which in a few left the potential's cell as it was.", "In our tests the cohesive energies of 22 transition metals missed by 0.4 eV per atom on average, and a compound carries its elements' errors in proportion.", "The states at the Fermi level are averaged over about 0.1 eV.", "The formation energy is relative to ferromagnetic bcc Fe, fcc Rh and fcc Pd (ferromagnetic in r²SCAN, unlike the real metal; the moments lower that metal by about 10 meV per Pd atom).", "Our list of phases has no other structure of this formula, so none was compared.", "r²SCAN puts the magnetic metals Cr, Fe and Co too low in energy beside many of their compounds, so one that has been made can seem unstable, most of all where that element is among its competing phases. In our tests, the formation energies of CoSb, Co₂P, Zr₂Co, HfCo₂, FeGe, FeSi and Cr₃Si lay about 0.1 to 0.2 eV per atom above measured ones, but those of Pt's alloys with Cr or Fe (CrPt₃, FePt, FePt₃ and Fe₃Pt) lay about as far below.", "r²SCAN can give a metal moments that are too large, or that the real one lacks, and can choose the wrong order."], "values": {"formation_energy_eV_per_atom": -0.026, "energy_above_hull_meV_per_atom": 111, "cohesive_energy_eV_per_atom": 4.94, "band_gap_eV": 0.0, "states_at_fermi_level_per_eV_per_atom": 1.3, "unenhanced_sommerfeld_coefficient_mJ_per_K2_per_mol_of_atoms": 3.06, "density_g_per_cm3": 11.02, "volume_Å3_per_atom": 13.86, "magnetic_order": "ferromagnetic", "kind_of_order_is_decided_in_this_method": true, "net_moment_μB_per_formula_unit": 4.26, "dimensions_of_bonding": 3, "is_polar": false, "nearest_neighbours_Å": {"Fe–Rh": 2.55, "Pd–Pd": 2.72}, "neighbours": {"Fe": "6 Rh at 2.55 Å and 6 Fe at 2.72 Å [cuboctahedron]", "Rh": "3 Fe at 2.55 Å, 6 Rh at 2.72 Å and 3 Pd at 2.79 Å [cuboctahedron]", "Pd": "6 Pd at 2.72 Å and 6 Rh at 2.79 Å [cuboctahedron]"}, "lowest_mixture_of_other_formulas": [{"formula": "FeRh7", "space_group": "Fm-3m", "share_of_atoms": 0.429, "formation_energy_eV_per_atom": -0.065, "structure_is_from": "Alexandria"}, {"formula": "Fe2Pd7", "space_group": "Fmmm", "share_of_atoms": 0.321, "formation_energy_eV_per_atom": -0.157, "structure_is_by_analogy": true}, {"formula": "FeRh", "space_group": "Pm-3m", "share_of_atoms": 0.25, "formation_energy_eV_per_atom": -0.235, "structure_is_from": "the Materials Project"}], "energy_above_that_mixture_meV_per_atom": 111}, "structure": {"cell": {"a": 2.721, "c": 25.948}, "sites": [["Fe", "3a", 0, 0, 0], ["Rh", "6c", 0, 0, 0.2557], ["Pd", "3b", 0, 0, 0.5]], "relaxed_in": "r²SCAN", "before_relaxation": {"source": "a calculated one from the Alexandria database", "space_group": "R-3m", "cell": {"a": 2.72, "c": 26.187}, "sites": [["Fe", "3a", 0, 0, 0], ["Rh", "6c", 0, 0, 0.2553], ["Pd", "3b", 0, 0, 0.5]]}}, "run_times": {"relaxation_and_ground_state": ["The learned potential PET-OMat, first guess at the structure, which DFT may not use (4 atoms): 6 s on 4 vCPUs (AMD EPYC).", "r²SCAN single point, 9 runs: from 7 s (4 atoms, 675 k-points, light settings) to 16 s (4 atoms, 1,600 k-points, spin-polarised, light settings) on 4 vCPUs (AMD EPYC), summing to 90 s.", "r²SCAN single point, 8 runs (spin-polarised): from 8 s (8 atoms, 392 k-points, light settings) to 2.4 min (16 atoms, 1,568 k-points) on 16 vCPUs (AMD EPYC), summing to 5.3 min.", "r²SCAN relaxation (4 atoms, 784 k-points, spin-polarised, 6 steps): 25 s on 4 vCPUs (AMD EPYC).", "r²SCAN relaxation, 6 runs (spin-polarised): from 28 s (16 atoms, 192 k-points, 5 steps) to 2.4 min (16 atoms, 1,568 k-points, 4 steps) on 16 vCPUs (AMD EPYC), summing to 5.4 min.", "r²SCAN single point with band energies (4 atoms, 6,272 k-points, bands at 338 k-points, spin-polarised): 15 s on 16 vCPUs (AMD EPYC).", "Together these used 3.1 vCPU-hours."]}}